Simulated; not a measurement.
{"formula": "TiPN3", "space_group": "C2/c", "property": "lattice thermal conductivity", "of": {"temperature_K": 300}, "method": {"name": "harmonic phonons by finite displacements in r²SCAN", "program": "Our DFT code for the forces and phonopy 4.13 for the interpolation, with our own scripts for the force constants and sums", "known_error": "In our tests of r²SCAN, 11 of 136 crystals with a measured structure had an imaginary mode, and in 7 crystals whose lowest mode was at 20i to 73i cm⁻¹, VASP's lay within 9 cm⁻¹ of it."}, "notes": ["Wavevectors q are in the reciprocal axes of the conventional cell."], "caution": "The crystal's structure or ground state is in some doubt; see the notes after the results.", "structure": {"cell": {"a": 9.349, "b": 8.65, "c": 4.965, "beta": 101.72}, "sites": [["Ti", "4e", 0, 0.104, 0.25], ["Ti", "4e", 0, 0.7156, 0.25], ["P", "8f", 0.2004, 0.413, 0.2936], ["N", "8f", 0.12, 0.0953, 0.6386], ["N", "8f", 0.1197, 0.2656, 0.1309], ["N", "8f", 0.1455, 0.4355, 0.5913]], "relaxed_in": "r²SCAN", "starting_structure": "a calculated one from the Materials Project"}, "values": {"conductivity_W_per_m_K": null}, "ground_state": {"method": "r²SCAN", "program": "our DFT code", "energy_above_hull_meV_per_atom": 76, "magnetic_order": "none"}, "notes_on_the_results": {"notes": ["No conductivity was calculated, since the Boltzmann equation needs every phonon to be real.", "There are imaginary modes at 5 of the 6 wavevectors that were calculated. The lowest calculated mode is 74i cm⁻¹ at the zone-boundary point q = (1, 0, 0). It has 96% of its kinetic energy on Ti. Ti moves furthest. So the crystal would distort at 0 K, unless zero-point motion prevents it. Heat can make such a structure stable, which harmonic phonons can't show.", "The remaining notes are on the crystal's structure and ground state.", "Started from a learned potential's guess instead, DFT relaxes the crystal into another form, with space group C2/c and 10.47 Å³ per atom, which is 76 meV per atom lower.", "The crystal lies 76 meV per atom above another structure of this formula, one from our own calculations in space group C2/c too but with its atoms arranged differently.", "At its size, the gap in r²SCAN is typically 20 to 40% too narrow, by our tests, and can be under half the real one."]}, "run_times": {"this_property": ["Our DFT code, r²SCAN single point, 139 runs: from 14 s (20 atoms, 320 k-points) to 99 s (40 atoms, 160 k-points) on 16 vCPUs, summing to 1.9 h.", "Our DFT code, r²SCAN DFPT permittivity and Born charges with their ground state (20 atoms, 120 k-points, further k-points of its own for the field's response): 33 s on 16 vCPUs (AMD EPYC).", "phonopy, phonon spectrum and thermal properties from given force constants (20 atoms): 13 s on 4 vCPUs (Intel Xeon).", "phonopy, phonon density of states from given force constants (20 atoms): 4 s on 4 vCPUs (AMD EPYC).", "Together these used 31 vCPU-hours."]}}